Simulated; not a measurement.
{"formula": "CaTeO4", "space_group": "Pbcn", "property": "lattice thermal conductivity", "of": {"temperature_K": 300}, "method": {"name": "the phonons' Boltzmann equation with three-phonon, four-phonon and isotope scattering, and wave-like tunnelling between branches, on forces from r²SCAN", "program": "The DFT code, phono3py 4.13 and FourPhonon 1.3, with our own scripts for the force constants", "known_error": "In our test of r²SCAN near 300 K on 44 crystals that are bonded in three dimensions, it lay typically 13% above single crystals' measured values and 50% above polycrystals', and one in ten was off by a factor of 2."}, "notes": ["The crystal is taken as perfectly ordered, and any mixing of its elements on one kind of site, as in a solid solution, would usually lower the conductivity, and greatly if their masses differ widely.", "The conductivity is a mean over directions, for the perfect lattice as it is at 0 K, whether or not that survives to this temperature.", "The force constants were fitted to the forces in 58 randomly displaced supercells, with Born charges found by perturbation theory with r²SCAN.", "The strongest bonds set the cubic forces' share, which says little of a loosely held atom.", "The carriers' medians are weighted by the heat that each mode carries, and that of the free path needn't be the product of the other two. These medians follow whichever modes still carry the heat, so more scattering can raise them.", "Branches are counted from the lowest at each wavevector.", "The phonons' mesh has 243 wavevectors, and a listed mode's share of the heat is that of all its equivalent wavevectors together. The modes nearest Γ also stand for the longer waves that the mesh misses, so their shares, and those of the lowest frequencies, depend on the mesh.", "Tunnelling between branches is in the conductivity, and is left out of the shares of the heat and of the medians.", "The grains' walls are taken to scatter every phonon. The values by axis within one grain have the bulk crystal's tunnelling.", "An element's sites are numbered in the order in which the structure lists them.", "Wavevectors q are in the reciprocal axes of the conventional cell.", "The values leave out spin–orbit coupling.", "The remaining notes are on the crystal's structure and ground state.", "The gap in r²SCAN is typically 20 to 30% too narrow, by our tests."], "caution": "The crystal's structure or ground state is in some doubt; see the notes after the results.", "values": {"conductivity_W_per_m_K": 5.6, "conductivity_by_axis_W_per_m_K": {"a": 4.9, "b": 4.2, "c": 7.7}, "isotopically_pure_conductivity_W_per_m_K": 5.7, "conductivity_in_100_nm_grains_W_per_m_K": 3.5, "conductivity_by_axis_within_one_100_nm_grain_W_per_m_K": {"a": 3.1, "b": 2.5, "c": 4.9}, "frequency_below_which_heat_is_carried_in_100_nm_grains_cm-1": {"50%": 70, "90%": 224}, "percent_of_heat_by_the_lowest_three_branches_in_100_nm_grains": 50, "lattice_thermal_diffusivity_mm2_per_s": 2.5, "isochoric_heat_capacity_MJ_per_m3_K": 2.22, "heat_carriers": {"median_free_path_nm": 56, "median_speed_km_per_s": 2.6, "median_lifetime_ps": 18, "percent_of_heat_capacity_that_carries_half_the_heat": 0.66}, "frequency_below_which_heat_is_carried_cm-1": {"50%": 54, "90%": 159}, "percent_of_heat_by_frequency_cm-1": {"0 to 50": 42, "50 to 75": 28, "75 to 100": 13, "100 to 125": 6, "125 to 150": 1, "150 to 175": 1, "175 to 200": 2, "200 to 225": 2, "225 to 250": 1, "over 250": 5}, "percent_of_heat_by_branch": {"1": 22, "2": 26, "3": 15, "4": 7, "5": 11, "6": 2, "7 to 72": 17}, "modes_that_carry_the_most_heat": [{"branch": 3, "at": "q = (0, 0, 1/9)", "equivalent_wavevectors": 2, "frequency_cm-1": 45, "speed_km_per_s": 5.5, "lifetime_ps": 41, "percent_of_heat": 4.1}, {"branch": 2, "at": "q = (0, 0, 1/9)", "equivalent_wavevectors": 2, "frequency_cm-1": 27, "speed_km_per_s": 3.5, "lifetime_ps": 96, "percent_of_heat": 3.9}, {"branch": 3, "at": "q = (1/9, 0, 0)", "equivalent_wavevectors": 2, "frequency_cm-1": 34, "speed_km_per_s": 4.6, "lifetime_ps": 58, "percent_of_heat": 3.8}, {"branch": 1, "at": "q = (1/9, 0, 1/9)", "equivalent_wavevectors": 4, "frequency_cm-1": 29, "speed_km_per_s": 2.7, "lifetime_ps": 84, "percent_of_heat": 3.5}, {"branch": 2, "at": "q = (0, 1/3, 0)", "equivalent_wavevectors": 2, "frequency_cm-1": 29, "speed_km_per_s": 3.0, "lifetime_ps": 81, "percent_of_heat": 3.3}, {"branch": 5, "at": "q = (0, 1/3, 1/9)", "equivalent_wavevectors": 4, "frequency_cm-1": 69, "speed_km_per_s": 5.2, "lifetime_ps": 18, "percent_of_heat": 3.1}, {"branch": 2, "at": "q = (1/9, 0, 1/9)", "equivalent_wavevectors": 4, "frequency_cm-1": 31, "speed_km_per_s": 3.1, "lifetime_ps": 53, "percent_of_heat": 2.8}, {"branch": 1, "at": "q = (1/9, 1/3, 1/9)", "equivalent_wavevectors": 8, "frequency_cm-1": 37, "speed_km_per_s": 2.6, "lifetime_ps": 36, "percent_of_heat": 2.8}], "heat_capacity_weighted_anharmonic_linewidth_percent_of_frequency": 1.5, "cubic_forces_at_classical_thermal_displacements_percent_of_harmonic": 13, "four_phonon_percent_of_heat_carrying_phonons_scattering": 4, "tunnelling_percent_of_conductivity": 5}, "structure": {"cell": {"a": 5.233, "b": 12.689, "c": 5.005}, "sites": [["Ca", "4c", 0, 0.1697, 0.25], ["Te", "4c", 0, 0.4278, 0.25], ["O", "8d", 0.2021, 0.4559, 0.572], ["O", "8d", 0.2198, 0.327, 0.1159]], "relaxed_in": "r²SCAN", "starting_structure": "a calculated one from the Materials Project"}, "ground_state": {"method": "r²SCAN", "program": "dft", "energy_above_hull_meV_per_atom": 0, "magnetic_order": "none"}, "notes_on_the_results": {"notes": ["The conductivity would be 4% higher without four-phonon scattering, and unchanged in the relaxation-time approximation.", "Our own correction for the longest sound waves, which phono3py's mesh samples poorly, gives 17% of the conductivity.", "Tunnelling isn't calculated again for the mean values without four-phonon scattering, with one isotope of each element and in grains, but is held at 0.30 W/(m K).", "By the fitted force constants, the lowest optical mode at Γ is 61 cm⁻¹, moving the atoms mostly along a, with 63% of its kinetic energy on Te and 28% on O (20% on O1); and the lowest mode of the waves that double the cell, at q = (0, 1/2, 0), is 33 cm⁻¹, moving the atoms mostly along a, with 54% of its kinetic energy on Te, 29% on O (14% on O2 and 14% on O1) and 18% on Ca. Under 40 cm⁻¹ the fit can be off by tens of cm⁻¹, and can hide a weak instability.", "A separate calculation of its harmonic spectrum, by frozen waves, found no imaginary mode at its own wavevectors.", "The remaining notes are on the crystal's structure and ground state.", "Learned potentials relaxed some other structures of this formula and put them higher, and DFT didn't calculate them, so one may still be lower."]}, "run_times": {"this_property": ["Drawing of randomly displaced supercells: 3 s on 4 vCPUs (AMD EPYC).", "r²SCAN single point, 62 runs: from 8 s (96 atoms, 2 k-points) to 53 s (120 atoms, 2×2×2 k-mesh) on 16 vCPUs, summing to 18 min.", "r²SCAN DFPT permittivity and Born charges with their ground state (24 atoms, 32 k-points, further k-points of its own for the field's response): 28 s on 16 vCPUs (AMD EPYC).", "phono3py and FourPhonon, phonon Boltzmann transport with three-phonon scattering and randomly sampled four-phonon processes, after a fit of force constants to given forces (24 atoms, 243 three-phonon q-points): 5.5 min on 16 vCPUs (AMD EPYC).", "Together these used 6.3 vCPU-hours."]}}